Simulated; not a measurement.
{"formula": "Pb3O4", "space_group": "P4_2/mbc", "property": "refractive index and optical absorption", "method": {"name": "r²SCAN by independent particles, moved to HSE06's gap, without excitons, local fields, phonons or spin–orbit coupling", "program": "dft", "known_error": "In our tests on 54 crystals with direct gaps over 1.2 eV, it missed the refractive index measured below the gap by 3% on average, while Abbe numbers were about a quarter too high, and absorption near the edge was often only half the measured."}, "notes": ["If p, d or f levels of Pb form a band edge, spin–orbit coupling mixes them, which can shrink the spread between polarisations.", "The onsets share the error of HSE06's gap. In our tests on 150 semiconductors to which it gave 1 to 4 eV, HSE06 missed the measured gap by 0.3 eV on average, and was up to about 1 eV too narrow in ionic ones.", "The remaining notes are on the crystal's structure and ground state.", "The gap in r²SCAN is typically 20 to 30% too narrow, by our tests."], "caution": "Some of these results are doubtful; see the notes after them.", "structure": {"cell": {"a": 8.903, "c": 6.629}, "sites": [["Pb", "4d", 0, 0.5, 0.25], ["Pb", "8h", 0.1453, 0.1641, 0], ["O", "8g", 0.329, 0.829, 0.25], ["O", "8h", 0.0946, 0.6341, 0]], "relaxed_in": "r²SCAN", "starting_structure": "a measured one from the Crystallography Open Database"}, "values": {"refractive_index_at_long_wavelengths": 2.26, "electronic_permittivity": 5.12, "refractive_index_at_589_nm": 2.47, "refractive_index_at_589_nm_by_polarisation": {"across c": 2.5, "along c": 2.4}, "birefringence_at_long_wavelengths": 0.008, "birefringence_at_589_nm": 0.103, "abbe_number": null, "onset_of_direct_absorption_at_1_per_μm_eV": 2.18, "onset_above_band_gap_eV": 0.09, "onset_of_direct_absorption_at_10_per_μm_eV": 3.69, "direct_absorption_at_589_nm_per_μm": 0, "efficiency_of_an_ideal_solar_cell_0.5_μm_thick_by_direct_absorption_percent": 17.5}, "measured": ["The measured optical gap is 2.14 eV, at an unstated temperature, by diffuse reflectance, on a film, taken here to be of the form with space group P4_2/mbc (Panetta et al., Materials, 2018).", "A measured optical gap includes the effect of vibrations, which usually narrow it, by as much as 1 eV in the widest gaps. The exciton's binding lowers it too, and only some calculations include that. It can lie above a calculated one where the gap is indirect or forbidden, or where it is read from a Tauc plot, which depends on the kind of transition that is assumed.", "Measured: refractive index 2.42 (at 671 nm, mineralogical index in lithium light).", "Measured: refractive index 2.42 (minium, at 589 nm, in the basal plane).", "Measured: refractive index 2.44 (at 670.8 nm, along c).", "Measured: refractive index 2.42 (at 589 nm).", "Measured: refractive index 2.41 (minium, at 589 nm, along c).", "Measured: size of the birefringence 0.01 (tetragonal, at 589 nm)."], "ground_state": {"method": "r²SCAN", "program": "dft", "energy_above_hull_meV_per_atom": 0, "magnetic_order": "none"}, "notes_on_the_results": {"notes": ["Every transition is moved up by 0.56 eV, which makes the least direct gap 2.16 eV, as in HSE06. The band gap in HSE06 is 2.09 eV, and without phonons nothing is absorbed between the two.", "The transition across r²SCAN's least direct gap, at Γ, is allowed: its Kane energy 2|p|²/m is 1.8 eV, as a mean over polarisations (2.7 across c and 0.00 along c). That is summed over the 2 transitions within about 0.03 eV of the lowest.", "Some polarisation reaches 1 per μm at 2.17 eV, and at 2.91 eV all of them do, a spread of 0.74 eV. By axis, it is first reached at 2.17 eV across c and 2.91 eV along c.", "Up to 9 eV, the mean ε₂, smoothed, has peaks of 4.0 at 4.0 eV and 7.5 at 6.2 eV.", "The mean index rises by 0.0797 from 656 to 486 nm, for an Abbe number of 18.4, which doesn't count, since the crystal absorbs at or near those wavelengths.", "Sunlight (AM1.5G) offers 12.6 mA/cm² above the band gap of 2.09 eV, of which a film 500 nm thick on a mirror, with no reflection at its front, absorbs 10.6. With only the radiative loss of a perfect absorber with that gap, a film's efficiency would be 17.5%.", "Spin–orbit coupling, which is left out, narrows the least direct gap by 0.08 eV, and may move the onsets by as much. The absorption at 589 nm could then be much stronger.", "The remaining notes are on the crystal's structure and ground state.", "The crystal's relaxation began in space group Pbam with 28 atoms in the primitive cell, and ended within 0.03 Å of the higher symmetry of space group P4_2/mbc."]}, "run_times": {"this_property": ["HSE06 single point (28 atoms, 16 k-points): 4.7 min on 16 vCPUs (Intel Xeon).", "r²SCAN single point with independent-particle optics (28 atoms, 54 k-points, 103 empty bands): 32 min on 4 vCPUs (Intel Xeon).", "r²SCAN single point with independent-particle optics (28 atoms, 54 k-points, 1 k-point for the optics, 44 empty bands): 20 s on 16 vCPUs (Intel Xeon).", "Together these used 3.5 vCPU-hours."]}}